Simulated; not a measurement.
{"formula": "Mn2Pt6Zn", "space_group": "P4_2/mnm", "property": "relaxed structure and formation energy", "method": {"name": "r²SCAN", "program": "our DFT code", "known_error": "On magnetic metals in our tests, it missed measured formation enthalpies by 0.08 eV per atom and volumes by 2% on average. Its competing phases and elements may have used any of our builds. Put on one zero, their energies agreed within 0.13 meV per atom in nine of ten, but about one magnetic run in fifty ended in another state."}, "notes": ["A learned potential took the relaxation's first steps, and DFT finished it. No distortion of lower symmetry was looked for, except any that an order of spins or orbitals brings, so the crystal may be unstable against one.", "The values with spin–orbit coupling rest on a further run, with no atom moved and the spins started along c. All the others leave it out. In our tests on six compounds, our DFT code and VASP differed by 0.01 eV per atom on average in the coupling's effect on the formation energy.", "The hull is built from a list of measured and predicted phases of these elements, in the same method. Most of those were relaxed by a learned potential and then loosely by DFT, which in a few left the potential's cell as it was.", "In our tests the cohesive energies of 22 transition metals missed by 0.4 eV per atom on average, and a compound carries its elements' errors in proportion.", "The states at the Fermi level are averaged over about 0.1 eV.", "A label such as Pt1 counts that element's sites, in the structure's order.", "The formation energy is relative to antiferromagnetic δ-Mn (lower in r²SCAN than its usual form), fcc Pt and hcp Zn.", "Our list of phases has no other structure of this formula, so none was compared.", "r²SCAN can give a metal moments that are too large, or that the real one lacks, and can choose the wrong order."], "structure": {"cell": {"a": 8.207, "c": 3.957}, "sites": [["Mn", "4f", 0.3225, 0.3225, 0], ["Pt", "4g", 0.3486, 0.6514, 0], ["Pt", "8i", 0.0025, 0.672, 0], ["Zn", "2a", 0, 0, 0]], "relaxed_in": "r²SCAN", "before_relaxation": {"source": "a calculated one from the Alexandria database", "space_group": "P4_2/mnm", "cell": {"a": 8.248, "c": 3.989}, "sites": [["Mn", "4f", 0.3217, 0.3217, 0], ["Pt", "4g", 0.3482, 0.6518, 0], ["Pt", "8i", 0.0036, 0.6715, 0], ["Zn", "2a", 0, 0, 0]]}}, "values": {"formation_energy_eV_per_atom": -0.522, "energy_above_hull_meV_per_atom": 47, "cohesive_energy_eV_per_atom": 5.19, "band_gap_eV": 0.0, "states_at_fermi_level_per_eV_per_atom": 0.49, "unenhanced_sommerfeld_coefficient_mJ_per_K2_per_mol_of_atoms": 1.16, "density_g_per_cm3": 16.77, "volume_Å3_per_atom": 14.81, "magnetic_order": "antiferromagnetic", "kind_of_order_is_decided_in_this_method": true, "net_moment_μB_per_formula_unit": 0.0, "formation_energy_with_spin_orbit_eV_per_atom": -0.496, "band_gap_with_spin_orbit_eV": 0.0, "states_at_fermi_level_with_spin_orbit_per_eV_per_atom": 0.53, "dimensions_of_bonding": 3, "is_polar": false, "nearest_neighbours_Å": {"Pt–Zn": 2.65, "Mn–Pt": 2.67}, "neighbours": {"Mn": "10 Pt at 2.67 to 2.80 Å and 2 Zn at 2.86 Å [cuboctahedron]", "Pt1": "2 Zn at 2.65 Å, 4 Mn (2 at 2.71 and 2 at 2.80 Å) and 6 Pt (4 at 2.76 and 2 at 2.85 Å) [cuboctahedron]", "Pt2": "3 Mn (1 at 2.67 and 2 at 2.74 Å), 1 Zn at 2.69 Å and 8 Pt at 2.76 to 2.85 Å [cuboctahedron]", "Zn": "8 Pt (4 at 2.65 and 4 at 2.69 Å) and 4 Mn at 2.86 Å [cuboctahedron]"}, "shortest_distances_of_other_pairs_Å": {"Mn–Mn": 3.96, "Zn–Zn": 3.96}, "lowest_mixture_of_other_formulas": [{"formula": "MnPt3", "space_group": "Pm-3m", "share_of_atoms": 0.556, "formation_energy_eV_per_atom": -0.515, "structure_is_from": "the Materials Project"}, {"formula": "Mn3Pt5", "space_group": "Cmmm", "share_of_atoms": 0.222, "formation_energy_eV_per_atom": -0.642, "structure_is_by_analogy": true}, {"formula": "PtZn", "space_group": "P4/mmm", "share_of_atoms": 0.222, "formation_energy_eV_per_atom": -0.632, "structure_is_from": "the Materials Project"}], "energy_above_that_mixture_meV_per_atom": 47}, "run_times": {"relaxation_and_ground_state": ["The learned potential PET-OMat, first guess at the structure, which DFT may not use (18 atoms): 8 s on 4 vCPUs (Intel Xeon).", "Our DFT code, r²SCAN single point (18 atoms, 32 k-points, spin-polarised): 31 s on 4 vCPUs (Intel Xeon).", "Our DFT code, r²SCAN single point, 17 runs (spin-polarised): from 14 s (18 atoms, 160 k-points, light settings) to 92 s (36 atoms, 96 k-points, light settings) on 16 vCPUs, summing to 12 min.", "Our DFT code, r²SCAN relaxation, 2 runs (18 atoms, 160 k-points, spin-polarised): 40 s (5 steps) and 54 s (4 steps) on 16 vCPUs (Intel Xeon).", "Our DFT code, r²SCAN single point with band energies (18 atoms, 350 k-points, bands at 177 k-points, spin-polarised): 2.6 min on 16 vCPUs (Intel Xeon).", "Our DFT code, r²SCAN single point with density of states (18 atoms, 72 k-points, 576-point k-mesh for the density of states, spin-polarised): 39 s on 16 vCPUs (AMD EPYC).", "Our DFT code, r²SCAN+SOC single point with density of states (18 atoms, 72 k-points, 576-point k-mesh for the density of states): 2.7 min on 16 vCPUs (Intel Xeon).", "Together these used 5.2 vCPU-hours."]}}